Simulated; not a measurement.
{"formula": "Li5Zn2Al2", "space_group": "P-3m1", "property": "electric field gradients and quadrupole couplings", "method": {"name": "r²SCAN", "program": "our DFT code", "known_error": "In our tests on 74 crystals, 83 quadrupole couplings of various elements lay typically 10% from the measured ones, and within 25% four times in five, though small ones can be far off."}, "notes": ["The gradients are for atoms at rest. Vzz is the tensor's principal value of largest size. A coupling is the size of eQVzz/h, for the isotope's tabulated quadrupole moment Q (Stone, IAEA, INDC(NDS)-0833, 2021). A site's number counts its element's sites in the structure's order."], "caution": "Some of these results are doubtful; see the notes after them.", "values": {"sites": {"Li1": {"Vzz_1e21_V_per_m2": -0.03}, "Li2": {"Vzz_1e21_V_per_m2": 0.01}, "Li3": {"Vzz_1e21_V_per_m2": -0.01}, "Zn": {"Vzz_1e21_V_per_m2": 2.43, "asymmetry": 0.0, "isotope": "67Zn", "quadrupole_coupling_size_MHz": 7.16, "highest_NQR_line_MHz": 2.15}, "Al": {"Vzz_1e21_V_per_m2": 0.51, "asymmetry": 0.0, "Vzz_axis": "along c (along its bonds to Al and Li)", "isotope": "27Al", "quadrupole_coupling_size_MHz": 1.8, "highest_NQR_line_MHz": 0.539}}}, "structure": {"cell": {"a": 4.378, "c": 8.197}, "sites": [["Li", "1a", 0, 0, 0], ["Li", "2d", "1/3", "2/3", 0.1287], ["Li", "2d", "1/3", "2/3", 0.4551], ["Zn", "2d", "1/3", "2/3", 0.7725], ["Al", "2c", 0, 0, 0.3289]], "relaxed_in": "r²SCAN", "starting_structure": "a calculated one, made by putting other elements into a structure from the Materials Project or the Crystallography Open Database and relaxing it with the learned potential PET-OMat"}, "ground_state": {"method": "r²SCAN", "program": "our DFT code", "energy_above_hull_meV_per_atom": 2, "magnetic_order": "none"}, "repeats": [{"of": "a calculation of field gradients", "report": ["Electric field gradients at Al, by VASP in r²SCAN, for the crystal at rest. Vzz is the tensor's principal value of largest size, in 10²¹ V/m², and η its asymmetry. C_Q is the size of eQVzz/h, for ²⁷Al, which has spin 5/2 and Q = +146.6 mb. Every atom is held where it was in our DFT code's calculation of the field gradients.", "Al: Vzz = +0.51 along c (along its bonds to Al and Li) and η = 0, so ²⁷Al has C_Q = 1.81 MHz and its highest NQR line at 0.542 MHz. A coarser mesh of k-points changes it by 8%.", "Vzz at other sites: Li1 −0.04, Li2 +0.02, Li3 −0.01, Zn +2.32.", "In our tests in r²SCAN, gradients of under 10²¹ V/m² differed between the two codes by 0.09 × 10²¹ or more at one site in ten.", "The number of sites follows from the structure, which the repeat holds, so it isn't checked."]}], "notes_on_the_results": {"notes": ["At Al, a coarser mesh of k-points changes the gradient by 8%.", "By Löwdin's projections, Al's p orbital along the axis of Vzz holds 0.98 electrons, and the two across it 1.15 each on average. These counts move charge from anions to cations, so they compare only between sites with like neighbours, and to about 0.03 electron. In our tests an imbalance of under 0.2 electron followed the gradient poorly.", "At Li1, Li2, Li3 and Zn, a coarser mesh of k-points may change the gradient by up to a quarter, or by 0.04 × 10²¹ V/m² where it is small.", "At Li1 the asymmetry comes out as 0.00, and 7Li's coupling and highest NQR line as 0.032 and 0.016 MHz. Only Vzz is given as a value, and it shows only that the gradient is near zero, since in a metal so small a one may be mostly the k-mesh's noise.", "At Li2 the asymmetry comes out as 0.00, and 7Li's coupling and highest NQR line as 0.01 and 0.005 MHz. Only Vzz is given as a value, and it shows only that the gradient is near zero, since in a metal so small a one may be mostly the k-mesh's noise.", "At Li3 the asymmetry comes out as 0.00, and 7Li's coupling and highest NQR line as 0.0068 and 0.0034 MHz. Only Vzz is given as a value, and it shows only that the gradient is near zero, since in a metal so small a one may be mostly the k-mesh's noise."]}, "run_times": {"this_property": ["Our DFT code, r²SCAN single point with electric field gradients, 2 runs (9 atoms): 9 s (1,800 k-points) and 13 s (3,630 k-points) on 16 vCPUs (Intel Xeon).", "Our DFT code, r²SCAN single point (9 atoms, 726 k-points): 16 s on 4 vCPUs (Intel Xeon).", "Together these used 6.9 vCPU-minutes."]}}